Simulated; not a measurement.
{"formula": "BaLa2CoS5", "space_group": "I4/mcm", "property": "band gap", "method": {"name": "HSE06, without phonons or spin–orbit coupling", "program": "dft", "known_error": "In our tests on 44 magnetic insulators of 3d metals, HSE06 missed the measured gap, mostly an edge of absorption, by 0.7 eV on average, and was usually too wide."}, "notes": ["HSE06's band edges were sought on its k-mesh, at points where the ground state's bands lie at or near their edges, and where its own levels pointed to a narrower gap. So a place that symmetry doesn't fix is usually taken from those bands, and is only rough.", "HSE06 can open a false gap in a magnetic chalcogenide, pnictide or intermetallic compound of V, Cr, Fe, Co or Ni that is really a metal, or make a real gap far too wide: in one of our tests three times the measured one.", "Coordinates of k are in the reciprocal axes of the conventional cell.", "The remaining notes are on the crystal's structure and ground state.", "r²SCAN can choose the wrong magnetic order, or give one to a crystal that really has none."], "structure": {"cell": {"a": 7.985, "c": 13.603}, "sites": [["Ba", "4a", 0, 0, 0.25], ["La", "8h", 0.1643, 0.6643, 0], ["Co", "4b", 0, 0.5, 0.25], ["S", "4c", 0, 0, 0], ["S", "16l", 0.147, 0.647, 0.3624]], "relaxed_in": "r²SCAN", "starting_structure": "a measured one from the Crystallography Open Database"}, "values": {"band_gap_eV": 2.45, "gap_type": "indirect", "valence_top_at": "near k = (0.24, 0.24, 0)", "conduction_bottom_at": "zone-boundary point k = (0, 0, 1)", "least_direct_gap_eV": 2.5, "least_direct_gap_at": "zone-boundary point k = (0, 0, 1)"}, "ground_state": {"method": "r²SCAN", "program": "dft", "energy_above_hull_meV_per_atom": 0, "band_gap_eV": 1.2, "magnetic_order": "antiferromagnetic"}, "run_times": {"this_property": ["HSE06 single point with band energies (18 atoms, 16 k-points, bands at 5 k-points, spin-polarised): 2.4 min on 16 vCPUs (Intel Xeon).", "PBEsol+U single point (18 atoms, 2×2×2 k-mesh, spin-polarised): 14 s on 4 vCPUs (Intel Xeon).", "PBEsol+U single point (18 atoms, 2×2×2 k-mesh, spin-polarised): 12 s on 16 vCPUs (Intel Xeon).", "PBEsol+U search for the lowest filling of the orbitals (18 atoms, 2×2×2 k-mesh, spin-polarised, light settings): 2.0 min on 4 vCPUs (Intel Xeon).", "HSE06 single point with band energies (18 atoms, 16 k-points, bands at 5 k-points, spin-polarised): 18 min on 16 vCPUs (Intel Xeon).", "Together these used 5.6 vCPU-hours."]}}